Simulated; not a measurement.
{"formula": "Sc3Mg6Ag", "space_group": "P2_1/m", "property": "Bader charges", "method": {"name": "r²SCAN, with Bader's analysis of the density", "program": "our DFT code", "known_error": "In our tests on over 100 crystals, our DFT code's and VASP's mean charges of an element differed by 0.01 e in the median, and by about 0.3 e at most, in perchlorates, where our DFT code's match a calculation with all the electrons."}, "notes": ["Sites are numbered by element in the order of the structure's list, and are given only where an element's atoms differ by 0.05 e or more.", "A Bader charge is not an oxidation state: in a salt it's usually smaller, and in an alloy it also counts how the atoms share the space.", "Our own script averages the atoms' charges, and gives any maximum of the density on a bond between two like atoms of a non-metal or metalloid to those atoms.", "Electrons between the atoms, as in an electride, count as an atom's unless the density has a maximum there.", "The remaining notes are on the crystal's structure and ground state.", "r²SCAN can give a metal moments that are too large, or that the real one lacks, and can choose the wrong order."], "structure": {"cell": {"a": 8.778, "b": 4.917, "c": 10.544, "beta": 104.16}, "sites": [["Sc", "2e", 0.0411, 0.25, 0.4002], ["Sc", "2e", 0.2462, 0.25, 0.0107], ["Sc", "2e", 0.8605, 0.25, 0.7931], ["Mg", "2e", 0.1773, 0.25, 0.7033], ["Mg", "2e", 0.3653, 0.25, 0.3218], ["Mg", "2e", 0.5487, 0.25, 0.8853], ["Mg", "2e", 0.6432, 0.25, 0.1848], ["Mg", "2e", 0.721, 0.25, 0.4903], ["Mg", "2e", 0.9395, 0.25, 0.0967], ["Ag", "2e", 0.4531, 0.25, 0.6059]], "relaxed_in": "r²SCAN", "starting_structure": "a calculated one from the Alexandria database"}, "values": {"mean_charges_e": {"Sc": 0.81, "Mg": -0.02, "Ag": -2.32}, "charges_of_unlike_sites_e": {"Sc1": 0.72, "Sc2": 0.81, "Sc3": 0.9, "Mg1": -0.32, "Mg2": 0.48, "Mg3": -0.16, "Mg4": 0.04, "Mg5": 0.43, "Mg6": -0.59}, "mean_basin_volumes_Å3": {"Sc": 19.1, "Mg": 20.7, "Ag": 39.5}}, "ground_state": {"method": "r²SCAN", "program": "our DFT code", "energy_above_hull_meV_per_atom": 33, "magnetic_order": "ferromagnetic"}, "run_times": {"this_property": ["Our DFT code, r²SCAN single point with Bader charges (20 atoms, 240 k-points, spin-polarised): 92 s on 16 vCPUs (AMD EPYC)."]}}